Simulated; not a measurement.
{"material": "amorphous SiO₂/largely crystalline HfO₂ with an oxide layer of 75% Na and 25% Ti", "family": "dipole layers between amorphous silica and largely crystalline hafnia", "design": {"dopant": "Ti", "codopant": "Na", "share": 75}, "added_cations_1e14_per_cm2": {"Na": 5.44, "Ti": 1.81}, "method": "Learned potentials made this structure. NEP89 quenched the two films, and PET-MAD relaxed them, and then, with every mass set to 25 u, melted the middle of the stack at 5000 K, held it at 3200 K for 4.5 ps, cooled it to 1400 K in 9 ps and then to 100 K, and relaxed it. r²SCAN at 500 eV (PAW, Γ point, dipole correction) then relaxed it for up to 12 steps, towards 0.12 eV/Å. Atoms tagged 0 stayed where the potentials put them, and those tagged 2 moved as one body. The undoped stacks' and crystalline oxides' values were calculated beforehand in the DFT code, with the same PAW files. A threshold shift is the vacuum step of a blank, which is the same stack with a layer of HfO₂, less this stack's.", "check_against_measurements": "This method missed its check: for six elements, differences between mean shifts were 0.32 V off, where 0.25 was allowed and predicting no change gives 0.44. That supports a large change's direction, and not its size. The other quantities are unchecked. No measured shift was compared for Na. Measured with Ti alone, in other stacks: about +0.25 V for 1 nm of its oxide (Maeng et al., Applied Physics Letters 96, 082905, 2010).", "limits": "There is no silicon channel, gate metal or fixed charge, and the layer was put at the interface by hand. The potentials have no explicit long-range electrostatics. PET-MAD's energies favour large dipoles more than r²SCAN's do, so it probably exaggerates differences between layers. The slab's free faces can set its gap. The melt's height is fixed by an assumed volume for each oxide, which the added thickness mostly repeats.", "note": "This is one small glass. Its step scatters from glass to glass by 0.6 to 1.2 V, depending on the layer, so only the mean of many is a prediction. A state's shares are as the DFT code divides it among the atoms, and another division would give other shares.", "zero_of_the_shifts": "The blank only adds HfO₂ to HfO₂, which should shift nothing, yet its vacuum step lies 0.26 ± 0.05 V from that of the stack with no layer, for an unknown cause. So the zero of these shifts is unsure by about that much, and those from the blank were mostly more negative than the measured ones.", "threshold_shift_of_all_cells_V": {"mean": -1.309, "standard_error": 0.075, "cells": 128, "mean_from_the_stack_with_no_layer": -1.045}, "r2SCAN": {"vacuum_step_hafnia_less_silica_eV": 0.536, "slab_gap_eV": 2.95, "highest_filled_state_shares": {"O": 0.94, "Si": 0.0, "Hf": 0.05, "Na": 0.01, "Ti": 0.0}, "lowest_empty_state_shares": {"O": 0.22, "Si": 0.02, "Hf": 0.01, "Na": 0.0, "Ti": 0.75}, "threshold_shift_V": -1.638, "largest_force_left_eV_per_angstrom": 0.065, "dopants": {"Na": {"effective_coordination_number": 4.8, "oxygen_bond_angstrom": 2.355, "share_of_its_oxygens_on_Si": 0.39, "share_of_its_oxygens_on_Hf": 0.64}, "Ti": {"effective_coordination_number": 4.18, "oxygen_bond_angstrom": 1.843, "share_of_its_oxygens_on_Si": 0.44, "share_of_its_oxygens_on_Hf": 0.56}}, "Si_O_Si_bridges": 46, "oxygens_on_one_Si": 5, "O_O_bonds": 0}, "structure_from_the_learned_potentials": {"cell_angstrom": [10.5, 10.5, 28.0], "elements": "O Si O Si O O Si Si O Si O Si O O O O Si O O O O Si Si O O O Si O O O O O Si O O O O Si O O O O Si O O Si Si Si O O O Si O O Si O O O O O O Si Si O O O O O Si Si Si Si O O O O O Hf O Hf O Hf O O O O Hf O O O Hf O O O Hf Hf O O O O O Hf O O O Hf O O O O O Hf Hf Hf Hf Hf Hf O O Hf O O O O Hf Hf O Hf O O Hf O Hf O O O O Hf Hf Hf O O O O O Na O O Na Na Ti Na Na Na O O O Ti O", "tags": "110001111000001110101000011001101010100010010100000011001001111111111100121211121111221212211211111221221222122112122122212212122222111122121211111111111111111", "positions_angstrom": [[1.033, 8.828, 13.331], [6.972, 2.289, 11.18], [5.775, 4.204, 5.464], [0.482, 7.724, 6.108], [7.397, 4.171, 7.474], [2.859, 3.52, 9.777], [5.729, 10.217, 10.927], [2.435, 8.908, 12.497], [6.762, 3.59, 12.167], [7.151, 4.893, 6.027], [1.87, 5.605, 8.343], [2.647, 4.184, 8.353], [4.549, 8.046, 6.365], [10.038, 4.964, 7.339], [7.042, 2.629, 9.592], [6.506, 5.285, 10.385], [6.184, 6.753, 9.806], [0.224, 9.252, 5.563], [7.586, 7.635, 9.61], [6.677, 8.81, 7.478], [5.713, 1.278, 11.396], [1.114, 0.074, 6.016], [10.056, 5.0, 5.708], [2.691, 8.866, 8.269], [0.391, 0.531, 7.384], [1.922, 5.206, 11.506], [2.879, 3.93, 11.318], [0.072, 7.45, 7.683], [1.223, 1.496, 5.235], [10.307, 5.687, 9.882], [0.432, 1.01, 11.924], [8.544, 4.627, 5.203], [2.91, 9.595, 9.724], [0.797, 4.043, 5.227], [2.442, 2.559, 12.076], [3.434, 2.932, 5.519], [6.958, 10.167, 9.843], [5.918, 7.465, 6.996], [4.088, 4.281, 7.618], [10.306, 6.548, 5.225], [3.67, 7.963, 12.984], [8.363, 1.619, 7.569], [0.286, 5.98, 8.364], [10.243, 4.327, 12.475], [2.669, 10.062, 6.069], [5.825, 4.894, 11.807], [9.507, 0.617, 8.191], [7.537, 9.067, 8.824], [5.611, 6.534, 8.289], [2.092, 7.518, 6.056], [8.942, 9.605, 8.296], [4.738, 3.371, 6.422], [8.32, 1.591, 11.762], [9.791, 1.054, 9.699], [7.131, 2.637, 7.959], [1.788, 3.089, 7.481], [10.49, 6.972, 11.948], [5.706, 2.26, 7.192], [6.842, 6.506, 6.06], [9.272, 9.566, 11.507], [4.464, 9.842, 9.993], [9.524, 0.656, 11.241], [5.36, 7.767, 12.702], [5.214, 7.397, 10.919], [4.333, 4.336, 11.786], [2.184, 8.631, 10.855], [5.928, 9.302, 12.233], [2.219, 0.568, 10.02], [1.999, 1.07, 11.579], [0.314, 5.477, 11.484], [1.808, 2.898, 5.843], [3.081, 8.616, 6.703], [9.093, 5.608, 19.029], [2.061, 9.193, 22.793], [5.339, 2.964, 18.944], [5.562, 9.191, 22.788], [9.232, 9.328, 14.496], [9.164, 4.672, 16.979], [5.499, 5.682, 19.073], [3.812, 2.793, 22.355], [2.261, 5.548, 19.082], [2.105, 4.435, 17.342], [3.773, 8.289, 17.143], [8.753, 8.192, 18.776], [3.814, 4.263, 20.964], [7.314, 4.262, 20.973], [3.778, 1.72, 18.633], [2.07, 6.75, 22.737], [0.421, 5.748, 17.142], [0.311, 4.266, 20.976], [7.311, 2.789, 22.359], [2.839, 0.012, 12.502], [5.651, 0.296, 19.142], [9.061, 6.749, 22.744], [2.285, 9.587, 17.473], [0.242, 1.528, 18.646], [2.348, 9.762, 15.345], [7.207, 9.66, 16.537], [1.548, 3.956, 15.303], [2.065, 3.941, 22.784], [7.316, 1.536, 20.773], [7.644, 8.168, 15.245], [3.82, 6.791, 20.778], [0.304, 1.54, 20.778], [9.69, 3.045, 17.909], [5.564, 5.38, 21.261], [0.309, 9.511, 20.979], [7.314, 6.789, 20.782], [3.767, 3.144, 16.891], [3.81, 9.511, 20.972], [9.06, 3.94, 22.792], [5.264, 4.29, 17.582], [3.769, 7.035, 18.657], [3.813, 8.042, 22.365], [0.463, 10.161, 15.229], [0.311, 8.044, 22.372], [9.062, 5.381, 21.268], [5.852, 8.064, 14.346], [5.563, 1.497, 22.725], [7.312, 8.041, 22.369], [3.81, 1.536, 20.773], [2.057, 0.342, 19.167], [7.314, 9.508, 20.974], [5.563, 6.747, 22.738], [0.147, 7.313, 18.504], [0.31, 2.793, 22.363], [9.298, 3.978, 15.098], [5.563, 0.125, 21.256], [0.314, 6.792, 20.787], [9.06, 9.192, 22.797], [2.06, 0.128, 21.261], [5.559, 3.939, 22.785], [7.364, 6.675, 18.605], [3.768, 5.68, 17.035], [3.734, 0.515, 17.136], [1.909, 2.837, 18.555], [2.06, 1.501, 22.729], [9.06, 0.128, 21.262], [7.255, 9.768, 18.519], [2.065, 5.382, 21.262], [0.448, 8.598, 16.914], [9.058, 1.498, 22.736], [0.705, 0.651, 16.95], [7.994, 6.708, 16.57], [1.981, 8.103, 18.952], [4.944, 9.724, 15.811], [5.89, 6.096, 12.889], [8.996, 0.421, 19.086], [7.59, 2.7, 18.991], [10.416, 8.333, 9.933], [9.653, 8.328, 12.893], [3.331, 7.247, 15.211], [8.184, 5.008, 13.45], [2.778, 1.726, 15.39], [6.024, 8.136, 18.641], [7.19, 4.372, 17.261], [8.396, 7.231, 13.522], [0.256, 3.362, 14.22], [0.405, 1.577, 14.451]]}, "structure_after_r2SCAN": {"cell_angstrom": [10.5, 10.5, 28.0], "elements": "O Si O Si O O Si Si O Si O Si O O O O Si O O O O Si Si O O O Si O O O O O Si O O O O Si O O O O Si O O Si Si Si O O O Si O O Si O O O O O O Si Si O O O O O Si Si Si Si O O O O O Hf O Hf O Hf O O O O Hf O O O Hf O O O Hf Hf O O O O O Hf O O O Hf O O O O O Hf Hf Hf Hf Hf Hf O O Hf O O O O Hf Hf O Hf O O Hf O Hf O O O O Hf Hf Hf O O O O O Na O O Na Na Ti Na Na Na O O O Ti O", "tags": "110001111000001110101000011001101010100010010100000011001001111111111100121211121111221212211211111221221222122112122122212212122222111122121211111111111111111", "positions_angstrom": [[1.086, 8.886, 13.319], [6.979, 2.339, 11.177], [5.775, 4.204, 5.464], [0.482, 7.724, 6.108], [7.397, 4.171, 7.474], [2.905, 3.56, 9.78], [5.73, 10.274, 10.876], [2.454, 8.963, 12.461], [6.743, 3.63, 12.167], [7.151, 4.893, 6.027], [1.87, 5.605, 8.343], [2.647, 4.184, 8.353], [4.549, 8.046, 6.365], [10.038, 4.964, 7.339], [7.049, 2.666, 9.584], [6.467, 5.303, 10.386], [6.169, 6.774, 9.808], [0.224, 9.252, 5.563], [7.578, 7.642, 9.61], [6.677, 8.81, 7.478], [5.719, 1.325, 11.364], [1.114, 0.074, 6.016], [10.056, 5.0, 5.708], [2.691, 8.866, 8.269], [0.391, 0.531, 7.384], [1.892, 5.243, 11.473], [2.865, 3.98, 11.321], [0.072, 7.45, 7.683], [1.223, 1.496, 5.235], [10.28, 5.722, 9.863], [0.456, 1.008, 11.907], [8.544, 4.627, 5.203], [2.913, 9.638, 9.704], [0.797, 4.043, 5.227], [2.436, 2.594, 12.039], [3.434, 2.932, 5.519], [6.952, 10.208, 9.787], [5.918, 7.465, 6.996], [4.088, 4.281, 7.618], [10.306, 6.548, 5.225], [3.688, 8.018, 12.93], [8.363, 1.619, 7.569], [0.286, 5.98, 8.364], [10.162, 4.436, 12.414], [2.669, 10.062, 6.069], [5.802, 4.936, 11.822], [9.507, 0.617, 8.191], [7.537, 9.067, 8.824], [5.611, 6.534, 8.289], [2.092, 7.518, 6.056], [8.942, 9.605, 8.296], [4.738, 3.371, 6.422], [8.335, 1.646, 11.737], [9.813, 1.113, 9.671], [7.131, 2.637, 7.959], [1.788, 3.089, 7.481], [10.502, 7.067, 11.903], [5.706, 2.26, 7.192], [6.842, 6.506, 6.06], [9.267, 9.625, 11.404], [4.471, 9.897, 9.935], [9.54, 0.712, 11.213], [5.372, 7.838, 12.682], [5.198, 7.438, 10.896], [4.3, 4.402, 11.844], [2.19, 8.67, 10.821], [5.955, 9.349, 12.162], [2.217, 0.615, 9.966], [2.015, 1.106, 11.537], [0.292, 5.566, 11.465], [1.808, 2.898, 5.843], [3.081, 8.616, 6.703], [9.242, 6.101, 18.894], [2.165, 9.693, 22.641], [5.45, 3.452, 18.783], [5.666, 9.691, 22.636], [9.274, 9.589, 14.348], [9.292, 5.154, 16.859], [5.566, 6.163, 18.928], [3.916, 3.294, 22.203], [2.305, 6.038, 18.937], [2.184, 4.879, 17.214], [3.9, 8.783, 17.032], [8.856, 8.654, 18.624], [3.918, 4.763, 20.812], [7.418, 4.762, 20.821], [3.909, 2.184, 18.472], [2.174, 7.25, 22.585], [0.53, 6.232, 16.972], [0.415, 4.766, 20.824], [7.415, 3.289, 22.207], [2.898, 0.053, 12.407], [5.763, 0.782, 18.962], [9.165, 7.249, 22.592], [2.393, 10.061, 17.348], [0.356, 1.988, 18.501], [2.401, 10.184, 15.183], [7.26, 10.084, 16.355], [1.479, 4.232, 15.254], [2.169, 4.442, 22.632], [7.42, 2.037, 20.621], [7.657, 8.53, 15.139], [3.924, 7.292, 20.626], [0.408, 2.04, 20.626], [9.838, 3.534, 17.778], [5.668, 5.881, 21.109], [0.413, 10.012, 20.827], [7.418, 7.29, 20.63], [3.872, 3.624, 16.725], [3.914, 10.011, 20.82], [9.164, 4.441, 22.64], [5.364, 4.776, 17.437], [3.849, 7.503, 18.519], [3.917, 8.543, 22.213], [0.493, 10.438, 15.176], [0.415, 8.545, 22.22], [9.166, 5.882, 21.116], [5.836, 8.194, 14.3], [5.667, 1.998, 22.573], [7.416, 8.542, 22.217], [3.914, 2.037, 20.621], [2.174, 0.822, 19.016], [7.418, 10.009, 20.822], [5.667, 7.247, 22.586], [0.245, 7.754, 18.402], [0.414, 3.294, 22.211], [9.209, 4.323, 15.032], [5.667, 0.625, 21.104], [0.418, 7.292, 20.635], [9.164, 9.693, 22.645], [2.164, 0.629, 21.109], [5.663, 4.44, 22.633], [7.465, 7.112, 18.484], [3.826, 6.146, 16.907], [3.818, 0.989, 16.962], [2.034, 3.298, 18.419], [2.164, 2.002, 22.577], [9.164, 0.629, 21.11], [7.356, 10.226, 18.356], [2.169, 5.882, 21.11], [0.52, 9.051, 16.779], [9.162, 1.999, 22.584], [0.809, 1.088, 16.804], [8.167, 7.167, 16.441], [2.074, 8.587, 18.808], [4.992, 10.2, 15.622], [5.912, 6.165, 12.873], [9.095, 0.907, 18.911], [7.694, 3.128, 18.808], [10.443, 8.352, 9.92], [9.691, 8.475, 12.856], [3.481, 7.656, 15.185], [8.142, 5.271, 13.372], [2.747, 2.162, 15.318], [6.157, 8.591, 18.485], [7.311, 4.956, 17.25], [8.37, 7.47, 13.444], [0.154, 3.624, 14.209], [0.26, 1.859, 14.356]]}, "run_times": ["melt and quench of 2 cells with the learned potential PET-MAD, 64 runs (159 atoms): 2,550 to 6,234 s each on 4 vCPUs (AMD EPYC, Intel Xeon).", "r²SCAN relaxation, 128 runs (159 atoms): 99 to 938 s each on 16 vCPUs (AMD EPYC, Intel Xeon).", "HSE06 single point, 4 runs (159 atoms): 542 to 815 s each on 16 vCPUs (AMD EPYC, Intel Xeon)."]}